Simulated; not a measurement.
{"property": "formation energy and charge levels of a defect in a 2D semiconductor or insulator", "host": "monolayer ZrSe₂ (1T)", "formula": "ZrSe2", "defect": "W on a site of Zr beside a vacancy on a site of Se", "symbol": "W_Zr–v_Se", "series": ["Atoms on a site of Zr, beside a vacancy on a site of Se, in monolayer ZrSe₂, with what is put in changing", "Monolayers with W on the site of a cation beside a vacancy on the site of an anion, with the host changing"], "method": "Plane-wave PAW DFT in our DFT code, on a free-standing monolayer that repeats only in its plane, with no symmetry and no vibrations. r²SCAN+rVV10 made 78 rough relaxations in a cell of 36 sites at one k-point, from different sites, remade bonds, random moves and net spins, and from the lowest neutral shapes among 120 relaxations in a learned potential. The search had no starts from the learned potential PET-MAD. In 3,051 other cases its starts gave a neutral form over 0.1 eV (4% of a typical gap) below the other first starts' in 1.0%, and such a form of another defect in 2.4%. That test covered only neutral states. r²SCAN+rVV10 relaxed the lowest few at each charge in the main cell of 108 sites at Γ, and HSE06, which has no dispersion here, relaxed the lowest few of those, and each charge's shape at the next. r²SCAN+rVV10 also tried HSE06's lowest. rev-vdW-DF2 relaxed only r²SCAN+rVV10's lowest, or failing that HSE06's. Each of these three functionals has its own lattice, which is held. Forces were brought under 0.025 eV/Å. The charges from −2 to +2 were tried. The screened hybrid is a single point on HSE06's structure. It is r²SCAN with a share of exact exchange that follows the sheet's calculated screening, from 7% at short range to 100% at long range. Spin–orbit coupling is only in the values that name it, which are single points with any moment along the normal. Each listed charge's lowest state in the main cell was tested by our DFT code's search for lower electronic states. A charged cell is corrected to a lone defect by our own form of the dielectric-slab correction (after Komsa and others, Phys. Rev. X 4, 031044), with r²SCAN+rVV10's static polarisabilities and the far atoms' potentials.", "lab_check_and_known_error": "This kind missed its lab check for levels, sites and ionisation energies, and passed it for the type of doping. The levels were measured by tunnelling in Mo and W dichalcogenides on substrates, while these sheets are free, and are themselves uncertain by 0.1 to 0.35 eV. With spin–orbit shifts added, HSE06's one-electron levels missed 21 measured depths by 0.30 eV on average (14% of the gap, against a mark of 10%), mostly by being shallower, and ordered 87% of clearly different pairs rightly. Its charge transition levels missed 12 by 0.29 eV (15%), the screened hybrid's by 0.27 (14%), and both ordered only 55% rightly. HSE06 had the measured type of doping in 24 of 26 cases, and the site, shape or spin in 10 of 14, some of them measured on thicker crystals, and two hosts' ionisation energies missed by 3% on average. Before doubtful measurements were set aside those were 25 of 29, 10 of 15 and, for three hosts, 6%. No formation energy was checked against a measurement. In r²SCAN+rVV10, and mostly in Mo and W dichalcogenides, a cell about twice as large moved formation energies and levels by 0.02 eV on average (under 1% of the mean energy or gap), though a shallow carrier's can move by 0.2. In that functional VASP repeated 49 formation energies to 0.02 eV on average (0.7% of their mean size), and 99 levels to under 0.01 eV (0.3% of the gap). In 59 cases from across this kind, a search with three times the starts found an HSE06 state that was over 0.1 eV lower (4% of a typical gap) at 10 of 195 charges, by up to 0.85 eV, though at none in a Mo or W dichalcogenide.", "definitions": "A defect counts as named while its guests stay near their sites and no other atom leaves its own by most of a bond. Other defects of the same atoms, such as swaps, weren't searched in full. Charge transition levels are thermodynamic, between the lowest shapes and spins found at each charge, and include the weakly screened energy of charging a sheet in vacuum. Of the band gaps, only the screened hybrid's and G₀W₀'s have that energy too, so a level just beyond another method's edge (a negative depth) can be inside a free sheet's gap. The screened hybrid's depths can be a few tenths of an eV too large, as its gap is mostly wider than G₀W₀'s and lacks spin–orbit coupling. A substrate or a dielectric would narrow the gap, and make donors and acceptors shallower. A carrier spreads over the cell if its mean weight on the outer half of the atoms is over 60% of that on all. A charge that is only such a carrier isn't counted, and a method that doesn't hold a charge has no value for its levels. A defect that is positive at mid-gap acts as a donor, and one that is negative as an acceptor, while a neutral one may still be a deep trap. There two charges are given where a level lies within 0.1 eV, and a neutral defect's spread carrier counts as given up. The screening length is 2π times the in-plane polarisability. One-electron levels are Kohn–Sham eigenvalues above that method's valence band, aligned by the far atoms with no charge correction. They're among the ten bands on either side of the last filled one, less those that spread over the cell. Without spin or spin–orbit coupling each holds two electrons. HSE06's solid reservoirs have r²SCAN+rVV10's cells, which are scaled to its own minimum unless they hold layers, chains or molecules. In a limit that is rich in one of the host's elements, the monolayer sets the other's, and no further compound is considered. A method in which the monolayer is unstable against its elements has no such limits. Heights count from the bent sheet, and nearest atoms are in Å from the defect's middle, with z along the normal. Moments are Hirshfeld's. A small v is a vacancy.", "notes": ["The charge +3 wasn't tried, and may be stable too.", "In HSE06 the charge -1 is stable over less than 0.15 eV, which is within the method's error."], "host_values": {"lattice_constants_Å": {"HSE06": [3.792], "r²SCAN+rVV10": [3.793], "rev-vdW-DF2": [3.777]}, "bonds_in_HSE06_Å": {"Zr–Se": [2.69]}, "band_gap_eV": {"HSE06": 1.21, "screened hybrid": 1.82, "r²SCAN+rVV10": 0.84, "rev-vdW-DF2": 0.46, "r²SCAN+rVV10 with spin–orbit coupling": 0.69, "G₀W₀ from r²SCAN, on HSE06's structure": 1.74}, "valence_band_from_the_vacuum_eV": {"HSE06": -6.18, "screened hybrid": -6.5, "r²SCAN+rVV10": -5.99, "rev-vdW-DF2": -5.76, "r²SCAN+rVV10 with spin–orbit coupling": -5.83}, "static_screening_length_in_r²SCAN+rVV10_Å": 169.1, "carriers_trapped_by_the_perfect_sheet": {"about": "In the same cells and methods, the sheet with no defect was searched for a pair of holes or of electrons that traps itself, from joined atoms and broken bonds, and in HSE06 for a single carrier, from a few distortions. A positive depth means that they are lower trapped than in the band, and a negative one that the state is metastable. No barrier to trapping was calculated, and none of this was checked against a measurement.", "states": [{"carriers": "two holes", "structure_in_HSE06": "Of the host's atoms, these have drawn together: Se–Se from 3.79 to 2.39 Å. Of the host's atoms, these have drawn apart: Se–Zr from 2.69 to 3.69 Å (×2). The sheet bends by 0.3 Å across the cell.", "transition": "(+2/0)", "above_the_valence_band_eV": {"HSE06": -0.48, "screened hybrid": -0.25, "r²SCAN+rVV10": -0.73}}]}, "formation_energy_eV_per_formula_unit": {"HSE06": -4.71, "r²SCAN+rVV10": -4.49, "rev-vdW-DF2": -3.9}}, "formation_energy_when_neutral_eV": {"caution": "Some of these results are doubtful; see the notes after them.", "from bcc W, hcp Zr and solid Se (P3_121)": {"HSE06": 6.69, "r²SCAN+rVV10": 6.85, "rev-vdW-DF2": 5.97}, "on the two limits": "They are lower bounds, since a guest's own compounds with the host's elements may form first, which can raise them by several eV.", "Zr-rich, with W from bcc W": {"HSE06": 4.34, "r²SCAN+rVV10": 4.61, "rev-vdW-DF2": 4.02}, "Se-rich, with W from bcc W": {"HSE06": 1.99, "r²SCAN+rVV10": 2.37, "rev-vdW-DF2": 2.07}, "notes_on_the_results": {"caution": ["The defect overlaps its images, so this value depends on the cell's size. In r²SCAN+rVV10 it moves by +0.27 eV from Γ to the zone's boundary. In r²SCAN+rVV10 a carrier spreads over the cell, unlike in HSE06."]}}, "energy_to_part_it_into_its_two_neutral_defects_eV": {"HSE06": 0.63, "r²SCAN+rVV10": 0.45, "rev-vdW-DF2": 0.3}, "charge_with_the_Fermi_level_at_mid_gap": {"HSE06": "+1", "screened hybrid": "+1", "r²SCAN+rVV10": "+1", "rev-vdW-DF2": "+1 or 0"}, "charges_stable_within_the_gap": {"HSE06": [2, 1, 0, -1], "screened hybrid": [2, 1, 0, -1]}, "charge_transition_levels": [{"transition": "(+2/+1)", "from_the_vacuum_eV": {"HSE06": -5.84, "screened hybrid": -5.87, "r²SCAN+rVV10": -5.84, "rev-vdW-DF2": -5.8, "r²SCAN+rVV10 with spin–orbit coupling": -5.83}, "above_the_valence_band_eV": {"HSE06": 0.34, "screened hybrid": 0.62, "r²SCAN+rVV10": 0.15, "rev-vdW-DF2": -0.04, "r²SCAN+rVV10 with spin–orbit coupling": 0.01}, "below_the_conduction_band_eV": {"HSE06": 0.87, "screened hybrid": 1.2, "r²SCAN+rVV10": 0.69, "rev-vdW-DF2": 0.5, "r²SCAN+rVV10 with spin–orbit coupling": 0.68}}, {"transition": "(+1/0)", "caution": "Some of these results are doubtful; see the notes after them.", "from_the_vacuum_eV": {"HSE06": -5.24, "screened hybrid": -5.27, "r²SCAN+rVV10": -5.32, "rev-vdW-DF2": -5.51, "r²SCAN+rVV10 with spin–orbit coupling": -5.31}, "above_the_valence_band_eV": {"HSE06": 0.94, "screened hybrid": 1.23, "r²SCAN+rVV10": 0.67, "rev-vdW-DF2": 0.26, "r²SCAN+rVV10 with spin–orbit coupling": 0.52}, "below_the_conduction_band_eV": {"HSE06": 0.26, "screened hybrid": 0.6, "r²SCAN+rVV10": 0.17, "rev-vdW-DF2": 0.2, "r²SCAN+rVV10 with spin–orbit coupling": 0.17}, "notes_on_the_results": {"caution": ["In r²SCAN+rVV10 and r²SCAN+rVV10 with spin–orbit coupling a carrier spreads over the cell, unlike in HSE06."]}}, {"transition": "(0/-1)", "caution": "Some of these results are doubtful; see the notes after them.", "from_the_vacuum_eV": {"HSE06": -4.99, "screened hybrid": -5.02, "r²SCAN+rVV10": -5.03, "rev-vdW-DF2": -5.22, "r²SCAN+rVV10 with spin–orbit coupling": -5.02}, "above_the_valence_band_eV": {"HSE06": 1.19, "screened hybrid": 1.47, "r²SCAN+rVV10": 0.96, "rev-vdW-DF2": 0.54, "r²SCAN+rVV10 with spin–orbit coupling": 0.81}, "below_the_conduction_band_eV": {"HSE06": 0.02, "screened hybrid": 0.35, "r²SCAN+rVV10": -0.12, "rev-vdW-DF2": -0.08, "r²SCAN+rVV10 with spin–orbit coupling": -0.12}, "notes_on_the_results": {"caution": ["In r²SCAN+rVV10 and r²SCAN+rVV10 with spin–orbit coupling a carrier spreads over the cell, unlike in HSE06."]}}, {"transition": "(-1/-2)", "from_the_vacuum_eV": {"HSE06": -4.57, "screened hybrid": -4.6, "r²SCAN+rVV10": -4.67, "rev-vdW-DF2": -4.91, "r²SCAN+rVV10 with spin–orbit coupling": -4.68}, "above_the_valence_band_eV": {"HSE06": 1.61, "screened hybrid": 1.9, "r²SCAN+rVV10": 1.31, "rev-vdW-DF2": 0.85, "r²SCAN+rVV10 with spin–orbit coupling": 1.15}, "below_the_conduction_band_eV": {"HSE06": -0.4, "screened hybrid": -0.07, "r²SCAN+rVV10": -0.47, "rev-vdW-DF2": -0.4, "r²SCAN+rVV10 with spin–orbit coupling": -0.46}}], "agreement_of_the_methods": "HSE06, r²SCAN+rVV10 and rev-vdW-DF2 agree on the sign of the formation energy from the elements, and span 0.88 eV, or 13% of the largest. HSE06, screened hybrid, r²SCAN+rVV10 and rev-vdW-DF2 agree on its charge at mid-gap, though a level lies close to there. From the vacuum, the 4 functionals' (+2/+1) levels span 0.07 eV, or 6% of HSE06's gap. From the vacuum, the 4 functionals' (+1/0) levels span 0.27 eV, or 22% of HSE06's gap. From the vacuum, the 4 functionals' (0/-1) levels span 0.23 eV, or 19% of HSE06's gap. From the vacuum, the 4 functionals' (-1/-2) levels span 0.34 eV, or 28% of HSE06's gap.", "states": [{"charge": 2, "method": "HSE06", "net_spin_μB": 2, "structure": "One W lies 0.29 Å along the normal and 0.49 Å sideways from a site of Zr, with 5 Se at 2.37, 2.49, 2.52, 2.57 and 2.59 Å and 4 Zr at 3.38, 3.56, 3.79 and 3.83 Å. A site of Se is empty, and around it Zr–Zr is 4.33 Å, against 3.79 Å in the perfect sheet. The two sites are 2.69 Å apart. The sheet bends by 0.2 Å across the cell.", "largest_moments_μB": ["W 1.29", "Zr 0.18", "Se 0.08", "Se 0.06", "Se 0.06"], "Bader_charges_e": ["W +1.34"], "one_electron_levels_in_the_gap_eV": {"HSE06": ["0.01: up, filled, 45% on Se, 43% on W, 12% on Zr", "0.21: up, filled, 51% on Se, 27% on W, 22% on Zr", "1.14: up, empty, 50% on Zr, 38% on Se, 12% on W"], "r²SCAN+rVV10 with spin–orbit coupling": ["0.06: filled", "0.17: filled", "0.60: empty"]}, "charge_correction_eV": 1.64, "nearest_atoms": ["W 0.00 -1.34 -0.39", "Se 0.01 -3.24 -1.80", "Se 1.71 -1.84 1.35", "Se -1.69 0.20 -1.46", "Se -1.73 -1.91 1.42", "Se 1.71 0.15 -1.64", "Zr -2.17 2.60 -0.35", "Zr 2.15 2.56 -0.48", "Zr -1.89 -4.12 -0.02", "Zr 1.98 -4.27 0.04", "Se 3.66 1.37 1.31", "Se 1.89 4.48 1.29", "Se -3.68 1.39 1.44", "Se -1.86 4.53 1.38", "Zr 3.75 -0.87 -0.21", "Zr -3.78 -0.88 -0.04", "Se -0.04 3.46 -1.70"]}, {"charge": 1, "method": "HSE06", "net_spin_μB": 3, "structure": "One W lies 0.20 Å along the normal and 0.48 Å sideways from a site of Zr, with 5 Se at 2.44, 2.56 (×2) and 2.59 (×2) Å and 4 Zr at 3.37 (×2) and 3.74 (×2) Å. A site of Se is empty, and around it Zr–Zr is 4.32 Å, against 3.79 Å in the perfect sheet. The two sites are 2.69 Å apart. The sheet bends by 0.2 Å across the cell.", "largest_moments_μB": ["W 1.75", "Zr 0.20", "Zr 0.20", "Se 0.13", "Se 0.08", "Se 0.08", "Zr 0.06"], "Bader_charges_e": ["W +1.22"], "one_electron_levels_in_the_gap_eV": {"HSE06": ["0.07: up, filled, 43% on W, 42% on Se, 15% on Zr", "0.20 (×2): up, filled, 51% on Se, 26% on W, 23% on Zr"], "r²SCAN+rVV10 with spin–orbit coupling": ["0.05: filled", "0.09: filled", "0.18: filled"]}, "charge_correction_eV": 0.42, "nearest_atoms": ["W 0.00 -1.33 -0.28", "Se 0.00 -3.26 -1.79", "Se 1.70 0.16 -1.53", "Se -1.70 0.16 -1.53", "Se 1.76 -1.92 1.48", "Se -1.76 -1.92 1.48", "Zr -2.16 2.56 -0.41", "Zr 2.16 2.56 -0.42", "Zr -1.86 -4.13 -0.03", "Zr 1.86 -4.13 -0.03", "Se 3.67 1.39 1.40", "Se -3.67 1.39 1.40", "Se 1.88 4.50 1.34", "Se -1.88 4.50 1.34", "Zr 3.71 -0.88 -0.08", "Zr -3.70 -0.88 -0.08", "Se 0.00 3.46 -1.70"], "next_states_found": [{"higher_by_eV": {"HSE06": 0.29}, "net_spin_μB": 1, "structure": "One W lies 0.21 Å along the normal and 0.52 Å sideways from a site of Zr, with 5 Se at 2.41, 2.52, 2.55, 2.57 and 2.59 Å and 4 Zr at 3.34 (×2), 3.74 and 3.77 Å. A site of Se is empty, and around it Zr–Zr is 4.32 Å, against 3.79 Å in the perfect sheet. The two sites are 2.69 Å apart. The sheet bends by 0.2 Å across the cell."}]}, {"charge": 0, "method": "HSE06", "net_spin_μB": 2, "structure": "One W lies 0.13 Å along the normal and 0.59 Å sideways from a site of Zr, with 5 Se at 2.47, 2.55 (×2) and 2.62 (×2) Å and 4 Zr at 3.17 (×2), 3.68 and 3.70 Å. A site of Se is empty, and around it Zr–Zr is 4.31 Å, against 3.79 Å in the perfect sheet. The two sites are 2.69 Å apart. The sheet bends by 0.2 Å across the cell.", "largest_moments_μB": ["W 1.30", "Zr 0.12", "Zr 0.12", "Se 0.08", "Se 0.06", "Se 0.06"], "Bader_charges_e": ["W +1.07"], "one_electron_levels_in_the_gap_eV": {"HSE06": ["0.10: up, filled, 40% on Se, 38% on W, 23% on Zr", "0.15: up, filled, 52% on Se, 25% on W, 24% on Zr", "0.23: up, filled, 42% on Se, 32% on W, 26% on Zr", "0.65: down, filled, 42% on Zr, 35% on Se, 22% on W"], "r²SCAN+rVV10 with spin–orbit coupling": ["0.07 (×2): filled", "0.18: filled"]}, "nearest_atoms": ["W 0.00 -1.39 -0.20", "Se -1.67 0.17 -1.47", "Se 1.67 0.17 -1.47", "Se 0.00 -3.17 -1.90", "Se -1.78 -1.89 1.55", "Se 1.78 -1.90 1.56", "Zr 1.75 -4.01 -0.05", "Zr 2.15 2.60 -0.41", "Zr -2.16 2.60 -0.41", "Zr -1.76 -4.02 -0.05", "Zr 3.64 -0.85 -0.02", "Zr -3.65 -0.85 -0.03", "Se 3.67 1.46 1.42", "Se -3.67 1.46 1.41", "Se -1.88 4.55 1.33", "Se 1.87 4.55 1.33", "Se 0.00 3.50 -1.71"], "next_states_found": [{"higher_by_eV": {"HSE06": 0.11}, "net_spin_μB": 4, "structure": "One W lies 0.20 Å along the normal and 0.47 Å sideways from a site of Zr, with 5 Se at 2.45, 2.56 (×2) and 2.59 (×2) Å and 4 Zr at 3.37 (×2) and 3.75 (×2) Å. A site of Se is empty, and around it Zr–Zr is 4.34 Å, against 3.79 Å in the perfect sheet. The two sites are 2.69 Å apart. The sheet bends by 0.2 Å across the cell."}, {"higher_by_eV": {"HSE06": 0.18}, "net_spin_μB": 0, "structure": "One W lies 0.18 Å along the normal and 0.67 Å sideways from a site of Zr, with 5 Se at 2.42, 2.50, 2.53, 2.55 and 2.77 Å and 4 Zr at 2.90, 3.31, 3.49 and 4.01 Å. Around a taken site of Zr, Se–Se has closed from 3.79 to 3.33 Å. A site of Se is empty, and around it Zr–Zr is 4.30 Å, against 3.79 Å in the perfect sheet. The two sites are 2.69 Å apart. The sheet bends by 0.2 Å across the cell."}]}, {"charge": -1, "method": "HSE06", "net_spin_μB": 1, "structure": "One W lies 0.08 Å along the normal and 0.67 Å sideways from a site of Zr, with 5 Se at 2.49, 2.53, 2.56, 2.58 and 2.76 Å and 4 Zr at 2.89, 3.19, 3.40 and 3.85 Å. Around a taken site of Zr, Se–Se has closed from 3.79 to 3.30 Å. A site of Se is empty, and around it Zr–Zr is 4.30 Å, against 3.79 Å in the perfect sheet. The two sites are 2.69 Å apart. The sheet bends by 0.2 Å across the cell.", "largest_moments_μB": ["W 0.68", "Zr 0.13", "Zr -0.06", "Se 0.06"], "Bader_charges_e": ["W +0.89"], "one_electron_levels_in_the_gap_eV": {"HSE06": ["0.27: up, filled, 35% on Se, 33% on W, 32% on Zr", "0.37: up, filled, 39% on Se, 33% on W, 28% on Zr", "0.41: up, filled, 37% on Se, 33% on W, 30% on Zr", "0.44: down, filled, 36% on Zr, 32% on Se, 32% on W", "0.64: down, filled, 41% on Zr, 35% on Se, 24% on W"], "r²SCAN+rVV10 with spin–orbit coupling": ["0.16: filled", "0.26 (×2): filled", "0.38: filled", "0.48: filled"]}, "charge_correction_eV": 0.39, "nearest_atoms": ["W -0.09 -1.42 -0.14", "Se 1.73 0.19 -1.45", "Se -1.58 0.21 -1.48", "Se 0.14 -3.15 -1.92", "Se -1.74 -1.88 1.72", "Se 1.79 -1.86 1.54", "Zr -1.63 -3.86 -0.09", "Zr -2.07 2.61 -0.41", "Zr 2.23 2.60 -0.44", "Zr 1.82 -3.97 -0.06", "Zr -3.44 -0.86 0.01", "Zr 3.71 -0.81 -0.03", "Se -3.57 1.49 1.42", "Se 1.97 4.56 1.31", "Se 3.76 1.50 1.41", "Se -1.78 4.57 1.33", "Se 0.08 3.54 -1.72", "Se 0.09 -5.21 1.54"]}, {"charge": -2, "method": "HSE06", "net_spin_μB": 0, "structure": "One W lies 0.07 Å along the normal and 0.69 Å sideways from a site of Zr, with 5 Se at 2.49, 2.54 (×2) and 2.67 (×2) Å and 4 Zr at 2.96 (×2) and 3.52 (×2) Å. Around a taken site of Zr, Se–Se has closed from 3.79 to 3.24 Å. A site of Se is empty, and around it Zr–Zr is 4.29 Å, against 3.79 Å in the perfect sheet. The two sites are 2.69 Å apart. Of the host's atoms, these have drawn together: Zr–Zr from 3.79 to 3.40 Å. The sheet bends by 0.2 Å across the cell.", "Bader_charges_e": ["W +0.78"], "one_electron_levels_in_the_gap_eV": {"HSE06": ["0.46: filled, 39% on Zr, 33% on Se, 28% on W", "0.65: filled, 35% on Zr, 32% on Se, 32% on W", "0.77: filled, 35% on Zr, 34% on Se, 31% on W"], "r²SCAN+rVV10 with spin–orbit coupling": ["0.28 (×2): filled", "0.46 (×2): filled", "0.58 (×2): filled"]}, "charge_correction_eV": 1.63, "nearest_atoms": ["W 0.00 -1.44 -0.11", "Se 1.62 0.20 -1.46", "Se -1.62 0.20 -1.47", "Se 0.00 -3.14 -1.93", "Se -1.73 -1.87 1.70", "Se 1.73 -1.87 1.70", "Zr -1.70 -3.87 -0.08", "Zr 1.70 -3.87 -0.08", "Zr 2.15 2.59 -0.44", "Zr -2.14 2.59 -0.45", "Zr -3.47 -0.84 0.04", "Zr 3.48 -0.84 0.04", "Se 3.64 1.52 1.42", "Se -3.64 1.52 1.42", "Se 1.87 4.58 1.30", "Se -1.87 4.58 1.30", "Se 0.00 3.57 -1.75", "Se 0.00 -5.20 1.54"]}], "lowest_neutral_shapes_of_the_search": [{"method": "r²SCAN+rVV10, roughly, in the small cell", "above_the_lowest_eV": 0.0, "net_spin_μB": 2, "structure": "One W lies 0.12 Å along the normal and 0.60 Å sideways from a site of Zr, with 5 Se at 2.46, 2.54 (×2) and 2.62 (×2) Å and 4 Zr at 3.14, 3.17, 3.69 and 3.77 Å. A site of Se is empty, and around it Zr–Zr is 4.31 Å, against 3.79 Å in the perfect sheet. The two sites are 2.69 Å apart."}, {"method": "r²SCAN+rVV10, roughly, in the small cell", "above_the_lowest_eV": 2.08, "net_spin_μB": 2, "structure": "One Se lies 0.05 Å beyond the sheet's outer plane of atoms, in a hollow, with 2 Zr at 2.56 and 2.75 Å and 1 W at 2.68 Å. One Se lies 0.22 Å beyond the sheet's outer plane of atoms, with 1 W at 2.53 Å and 2 Zr at 2.75 Å. One W lies 0.06 Å along the normal and 0.56 Å sideways from a site of Zr, with 6 Se at 2.53, 2.60, 2.64, 2.66, 2.68 and 2.75 Å and 4 Zr at 3.20, 3.22, 3.45 and 3.95 Å. A site of Se is empty, and around it Zr–Zr is 3.75 Å, against 3.79 Å in the perfect sheet. A site of Se is empty, and around it Zr–Zr is 3.72, 4.27 and 4.35 Å, against 3.79 Å in the perfect sheet. A site of Se is empty, and around it Zr–Zr is 4.25 Å, against 3.79 Å in the perfect sheet. Of the host's atoms, these have drawn together: Zr–Zr from 3.79 to 3.37 Å. The sheet bends by 0.2 Å across the cell."}], "run_times": ["r²SCAN+rVV10 single point in our DFT code (36 atoms): 15 s on 4 vCPUs (AMD EPYC).", "r²SCAN+rVV10 rough relaxations of the search, up to eight in turn, in our DFT code, 20 runs (35 atoms): 77 to 1,368 s each on 4 vCPUs (AMD EPYC 9755).", "relaxations with a learned potential, and not DFT (35 atoms): 11 s on one shared H100.", "r²SCAN+rVV10 single point in our DFT code, 7 runs (107 to 108 atoms): 42 to 275 s each on 16 vCPUs (AMD EPYC, AMD EPYC 9755).", "r²SCAN+rVV10 relaxation in our DFT code, 12 runs (107 atoms): 241 to 1,775 s each on 16 vCPUs (AMD EPYC 9755, Intel Xeon 6975P-C).", "HSE06 single point in our DFT code (108 atoms): 16 s on one H200.", "HSE06 relaxation in our DFT code, 18 runs (107 atoms): 16 to 38 s each on one H100.", "HSE06 search for a lower electronic state in our DFT code, 6 runs (107 atoms): 39 to 123 s each on one H100.", "r²SCAN+rVV10 search for a lower electronic state in our DFT code, 7 runs (107 atoms): 415 to 3,434 s each on 16 vCPUs (AMD EPYC 9755).", "screened hybrid single point in our DFT code (108 atoms): 32 s on one H200.", "screened hybrid single point with a search for a lower electronic state in our DFT code, 5 runs (107 atoms): 61 to 134 s each on one H100.", "rev-vdW-DF2 single point in our DFT code (108 atoms): 57 s on 16 vCPUs (AMD EPYC).", "rev-vdW-DF2 relaxation with a search for a lower electronic state in our DFT code, 5 runs (107 atoms): 236 to 682 s each on 16 vCPUs (AMD EPYC 9755).", "r²SCAN+rVV10 spin–orbit single point in our DFT code (108 atoms): 15 s on one H200.", "r²SCAN+rVV10 spin–orbit single point with a search for a lower electronic state in our DFT code, 5 runs (107 atoms): 27 to 49 s each on one H100."]}